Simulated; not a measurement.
{"material": "amorphous SiO₂/largely crystalline HfO₂ with an oxide layer of 50% Na and 50% Tc, at 10.9×10¹⁴ cations/cm²", "family": "thinner and thicker dipole layers between amorphous silica and largely crystalline hafnia", "design": {"dopant": "Na", "codopant": "Tc", "share": 50, "cations": 12}, "added_cations_1e14_per_cm2": {"Na": 5.44, "Tc": 5.44}, "method": "Learned potentials made this structure. NEP89 quenched the two films, and PET-MAD relaxed them, and then, with every mass set to 25 u, melted the middle of the stack at 5000 K, held it at 3200 K for 4.5 ps, cooled it to 1400 K in 9 ps and then to 100 K, and relaxed it. r²SCAN at 500 eV (PAW, Γ point, dipole correction) then relaxed it for up to 12 steps, towards 0.12 eV/Å. Atoms tagged 0 stayed where the potentials put them, and those tagged 2 moved as one body. The undoped stacks' and crystalline oxides' values were calculated beforehand in the DFT code, with the same PAW files. A threshold shift is the vacuum step of a blank, which is the same stack with a layer of HfO₂, less this stack's. In trials with Tc alone, at eight cations a cell, no chain of bonds joined the silica to the hafnia in 8 of 11 cells. The shift of such a cell is that of two separate faces with the oxide between them, and not of a bonded gate stack. The blank's layer has as many cations as this one. What HSE06 adds to the blank is taken from a blank with eight. No cell was tested for whether bonds still join the silica to the hafnia.", "check_against_measurements": "At this dose the method failed its check. With La, Al and Y, mean shifts from the blank were 0.37 V off, where predicting no shift gives 0.29, though the three came out in the measured order. From the stack with no layer, which wasn't the check's zero, they were 0.20 V off. The measured values were interpolated or scaled from other doses, and the other elements and quantities are unchecked at this one. No measured shift was compared for Na. No measured shift was compared for Tc.", "limits": "There is no silicon channel, gate metal or fixed charge, and the layer was put at the interface by hand. The potentials have no explicit long-range electrostatics. PET-MAD's energies favour large dipoles more than r²SCAN's do, so it probably exaggerates differences between layers. The slab's free faces can set its gap. The melt's height is fixed by an assumed volume for each oxide, which the added thickness mostly repeats.", "note": "This is one small glass. Its step scatters from glass to glass by 0.6 to 1.2 V, depending on the layer, so only the mean of many is a prediction. A state's shares are as the DFT code divides it among the atoms, and another division would give other shares.", "zero_of_the_shifts": "The blank only adds HfO₂ to HfO₂, which should shift nothing, yet its vacuum step lies 0.41 ± 0.05 V from that of the stack with no layer, for an unknown cause. So the zero of these shifts is unsure by about that much, and those from the blank were mostly more negative than the measured ones.", "r2SCAN": {"vacuum_step_hafnia_less_silica_eV": 1.028, "slab_gap_eV": 1.052, "highest_filled_state_shares": {"O": 0.95, "Si": 0.0, "Hf": 0.05, "Na": 0.0, "Tc": 0.0}, "lowest_empty_state_shares": {"O": 0.5, "Si": 0.01, "Hf": 0.0, "Na": 0.01, "Tc": 0.49}, "threshold_shift_V": -2.381, "largest_force_left_eV_per_angstrom": 0.763, "dopants": {"Na": {"effective_coordination_number": 4.67, "oxygen_bond_angstrom": 2.45, "share_of_its_oxygens_on_Si": 0.38, "share_of_its_oxygens_on_Hf": 0.24}, "Tc": {"effective_coordination_number": 3.95, "oxygen_bond_angstrom": 1.714, "share_of_its_oxygens_on_Si": 0.04, "share_of_its_oxygens_on_Hf": 0.33}}, "Si_O_Si_bridges": 47, "oxygens_on_one_Si": 3, "O_O_bonds": 0}, "structure_from_the_learned_potentials": {"cell_angstrom": [10.5, 10.5, 32.0], "elements": "O O O O Si Si O Si Si Si Si O O Si O O O O Si O O O Si O O O Si Si O Si Si Si Si O O O O Si O O O Si O Si O O O O Si O O O O O O Si Si O Si O O O O O Si O O O O Si O O Hf O O O O O O O O O O O O O O Hf O Hf O Hf O O Hf O O O O O Hf Hf O Hf O O O O O Hf O Hf Hf Hf O Hf O Hf O Hf O O O O O O Hf Hf Hf O Hf O O O Hf Hf Hf O O O O Hf Hf O O O O O O Na Tc O Na O Tc O O Na O O Na O O O O O O O O O Tc Tc O Na Tc Na O O Tc O", "tags": "111001101011111101001001001001000101011101111011100000110100111010100101112111121122211222112212121121212222222112221212121211122212112121121112111111111111111111111111111111111111", "positions_angstrom": [[1.356, 3.341, 10.73], [10.393, 6.594, 13.099], [1.555, 4.437, 13.069], [1.158, 9.436, 7.225], [10.282, 9.322, 8.032], [9.358, 7.898, 13.262], [0.028, 2.386, 13.077], [3.871, 9.848, 6.54], [1.347, 2.965, 12.363], [7.702, 5.45, 6.491], [3.942, 0.137, 9.377], [3.913, 7.2, 10.754], [1.14, 5.942, 10.9], [6.541, 7.646, 12.31], [5.195, 9.858, 10.005], [8.034, 2.642, 12.663], [6.388, 6.367, 6.292], [9.155, 3.979, 14.813], [8.786, 3.986, 8.884], [4.925, 8.612, 6.37], [10.192, 4.724, 9.177], [4.45, 1.598, 8.861], [5.206, 7.167, 7.053], [6.25, 0.017, 14.385], [5.641, 7.363, 8.618], [8.546, 9.056, 5.452], [3.674, 7.72, 12.321], [4.771, 2.083, 7.348], [7.656, 3.997, 5.757], [1.178, 4.706, 9.848], [1.164, 9.407, 5.614], [3.706, 4.853, 7.948], [9.131, 0.048, 5.855], [4.729, 5.055, 9.296], [3.899, 6.18, 7.012], [6.717, 1.25, 10.948], [9.299, 10.493, 7.484], [8.143, 1.965, 11.206], [6.657, 9.24, 11.963], [5.109, 7.453, 13.049], [9.624, 7.906, 7.571], [10.262, 10.018, 11.154], [2.562, 6.776, 12.993], [9.125, 2.745, 13.885], [4.527, 0.691, 12.1], [0.422, 7.996, 5.206], [2.702, 0.41, 10.324], [6.454, 6.663, 10.943], [5.163, 6.561, 9.934], [3.931, 3.467, 7.116], [6.352, 2.299, 7.216], [4.395, 0.877, 6.305], [0.125, 0.099, 5.148], [2.744, 9.601, 5.355], [9.528, 8.698, 11.775], [2.764, 0.288, 11.964], [9.46, 7.758, 5.936], [9.299, 0.849, 10.99], [7.792, 2.586, 6.562], [8.871, 6.288, 5.715], [8.214, 3.286, 10.211], [8.842, 1.321, 14.745], [7.87, 7.18, 13.057], [8.246, 1.367, 5.573], [5.79, 10.475, 11.393], [8.867, 2.793, 7.773], [2.516, 1.875, 12.576], [2.251, 5.004, 8.647], [7.91, 5.144, 8.097], [1.252, 5.97, 12.549], [3.472, 9.816, 8.128], [10.498, 9.432, 9.615], [2.01, 2.31, 21.324], [3.354, 8.081, 21.099], [1.492, 9.498, 26.849], [5.748, 6.029, 23.004], [5.459, 4.716, 17.762], [5.59, 2.44, 22.508], [2.765, 4.487, 17.176], [6.735, 6.0, 26.852], [3.197, 9.471, 23.239], [0.42, 2.729, 22.448], [1.807, 7.747, 25.032], [9.55, 9.503, 26.799], [9.546, 6.007, 26.807], [3.123, 2.326, 23.142], [8.513, 2.49, 23.255], [5.587, 0.75, 26.42], [4.337, 4.257, 24.839], [8.179, 6.003, 25.33], [5.656, 10.427, 20.528], [4.674, 7.752, 22.799], [4.337, 0.75, 24.834], [7.062, 4.252, 25.036], [7.146, 5.948, 21.44], [7.061, 0.751, 25.036], [3.182, 6.231, 23.049], [4.293, 6.01, 26.797], [8.433, 6.011, 23.225], [0.622, 2.231, 16.643], [5.591, 4.251, 26.424], [4.603, 0.758, 22.694], [7.061, 7.752, 25.038], [4.594, 4.211, 22.56], [1.81, 0.75, 25.032], [9.589, 0.751, 24.846], [9.549, 2.501, 26.801], [6.736, 9.502, 26.852], [1.807, 4.254, 25.026], [2.925, 9.499, 25.316], [4.294, 9.502, 26.789], [9.69, 0.82, 22.675], [1.809, 9.558, 21.74], [0.344, 0.749, 26.427], [9.588, 4.254, 24.847], [5.586, 7.751, 26.424], [3.474, 5.899, 19.479], [0.345, 4.25, 26.428], [8.466, 4.467, 21.135], [0.342, 7.748, 26.43], [8.44, 7.721, 21.336], [1.491, 5.996, 26.85], [8.372, 0.627, 21.211], [1.492, 2.503, 26.843], [0.452, 5.802, 22.528], [0.694, 0.632, 21.222], [4.646, 8.954, 19.787], [2.927, 6.001, 25.319], [8.177, 9.502, 25.328], [4.294, 2.502, 26.788], [9.576, 4.216, 22.732], [6.735, 2.501, 26.848], [9.713, 7.672, 18.626], [7.438, 6.266, 19.163], [8.179, 2.501, 25.326], [9.867, 7.676, 22.724], [2.926, 2.503, 25.314], [3.218, 0.603, 21.171], [10.012, 5.327, 17.176], [9.589, 7.748, 24.846], [0.404, 9.487, 23.128], [2.071, 6.175, 21.309], [7.322, 9.471, 21.485], [4.336, 7.75, 24.836], [2.796, 4.228, 21.447], [3.157, 9.498, 18.49], [7.365, 10.472, 16.895], [6.486, 2.356, 15.836], [3.928, 8.572, 15.842], [0.832, 4.302, 15.591], [3.91, 4.533, 18.447], [3.794, 3.04, 19.27], [4.726, 2.796, 11.07], [4.044, 0.723, 16.431], [3.177, 9.801, 16.71], [5.678, 4.633, 20.945], [3.153, 9.224, 12.42], [9.228, 7.062, 10.076], [1.602, 10.003, 16.119], [7.826, 7.584, 16.719], [7.143, 2.584, 20.785], [8.883, 2.604, 18.25], [5.78, 9.532, 22.929], [1.023, 2.658, 19.43], [0.835, 7.875, 21.194], [1.036, 10.416, 12.049], [10.38, 0.287, 18.418], [9.546, 8.818, 14.477], [5.534, 8.029, 18.166], [8.447, 9.503, 23.214], [10.466, 1.948, 18.203], [7.288, 7.756, 18.298], [5.89, 7.76, 20.981], [7.841, 4.307, 16.685], [0.3, 6.433, 18.221], [0.268, 0.092, 14.482], [1.628, 7.132, 17.449], [0.818, 5.571, 19.657], [7.205, 0.863, 15.48], [7.73, 9.152, 19.205]]}, "structure_after_r2SCAN": {"cell_angstrom": [10.5, 10.5, 32.0], "elements": "O O O O Si Si O Si Si Si Si O O Si O O O O Si O O O Si O O O Si Si O Si Si Si Si O O O O Si O O O Si O Si O O O O Si O O O O O O Si Si O Si O O O O O Si O O O O Si O O Hf O O O O O O O O O O O O O O Hf O Hf O Hf O O Hf O O O O O Hf Hf O Hf O O O O O Hf O Hf Hf Hf O Hf O Hf O Hf O O O O O O Hf Hf Hf O Hf O O O Hf Hf Hf O O O O Hf Hf O O O O O O Na Tc O Na O Tc O O Na O O Na O O O O O O O O O Tc Tc O Na Tc Na O O Tc O", "tags": "111001101011111101001001001001000101011101111011100000110100111010100101112111121122211222112212121121212222222112221212121211122212112121121112111111111111111111111111111111111111", "positions_angstrom": [[1.41, 3.277, 10.683], [10.457, 6.546, 13.092], [1.64, 4.362, 13.038], [1.158, 9.436, 7.225], [10.282, 9.322, 8.032], [9.4, 7.843, 13.277], [0.067, 2.396, 12.928], [3.871, 9.848, 6.54], [1.448, 2.893, 12.302], [7.702, 5.45, 6.491], [3.969, 0.155, 9.376], [3.916, 7.168, 10.733], [1.164, 5.88, 10.902], [6.577, 7.63, 12.259], [5.225, 9.904, 10.023], [8.086, 2.58, 12.765], [6.388, 6.367, 6.292], [9.394, 4.016, 14.782], [8.786, 3.986, 8.884], [4.925, 8.612, 6.37], [10.212, 4.7, 9.169], [4.45, 1.598, 8.861], [5.206, 7.167, 7.053], [6.694, 0.213, 14.114], [5.641, 7.363, 8.618], [8.546, 9.056, 5.452], [3.674, 7.676, 12.295], [4.771, 2.083, 7.348], [7.656, 3.997, 5.757], [1.205, 4.65, 9.838], [1.164, 9.407, 5.614], [3.706, 4.853, 7.948], [9.131, 0.048, 5.855], [4.747, 5.067, 9.237], [3.899, 6.18, 7.012], [6.654, 1.29, 11.118], [9.299, 10.493, 7.484], [8.101, 1.969, 11.252], [6.735, 9.206, 11.88], [5.133, 7.51, 13.008], [9.624, 7.906, 7.571], [10.236, 10.031, 11.175], [2.65, 6.652, 12.999], [9.298, 2.772, 13.867], [4.527, 0.409, 12.325], [0.422, 7.996, 5.206], [2.773, 0.381, 10.372], [6.447, 6.617, 10.936], [5.172, 6.524, 9.918], [3.931, 3.467, 7.116], [6.352, 2.299, 7.216], [4.395, 0.877, 6.305], [0.125, 0.099, 5.148], [2.744, 9.601, 5.355], [9.593, 8.681, 11.823], [2.746, 0.203, 12.0], [9.46, 7.758, 5.936], [9.209, 0.805, 10.985], [7.792, 2.586, 6.562], [8.871, 6.288, 5.715], [8.255, 3.273, 10.24], [9.096, 1.402, 14.896], [7.898, 7.157, 13.03], [8.246, 1.367, 5.573], [5.793, 10.452, 11.442], [8.867, 2.793, 7.773], [2.589, 1.807, 12.643], [2.251, 5.004, 8.647], [7.91, 5.144, 8.097], [1.312, 5.901, 12.548], [3.472, 9.816, 8.128], [10.463, 9.408, 9.622], [2.732, 2.244, 21.185], [4.0, 8.065, 20.968], [2.194, 9.45, 26.782], [6.45, 6.046, 22.907], [5.957, 4.413, 17.768], [6.229, 2.478, 22.543], [3.267, 4.268, 17.142], [7.437, 5.952, 26.784], [3.912, 9.42, 23.168], [1.094, 2.736, 22.224], [2.509, 7.7, 24.965], [10.252, 9.455, 26.732], [10.248, 5.959, 26.739], [3.708, 2.072, 22.974], [9.229, 2.437, 23.179], [6.289, 0.702, 26.353], [5.039, 4.209, 24.772], [8.881, 5.955, 25.262], [6.45, 10.65, 20.642], [5.358, 7.765, 22.712], [5.039, 0.702, 24.766], [7.765, 4.204, 24.969], [7.835, 5.93, 21.355], [7.764, 0.703, 24.968], [3.887, 6.214, 22.956], [4.995, 5.962, 26.73], [9.121, 5.981, 23.15], [0.935, 2.269, 16.576], [6.293, 4.204, 26.356], [5.336, 0.734, 22.638], [7.763, 7.704, 24.971], [5.284, 4.268, 22.492], [2.512, 0.702, 24.964], [10.291, 0.703, 24.778], [10.251, 2.453, 26.733], [7.438, 9.454, 26.784], [2.51, 4.206, 24.959], [3.627, 9.451, 25.248], [4.996, 9.454, 26.721], [10.428, 0.802, 22.607], [2.475, 9.463, 21.731], [1.046, 0.702, 26.359], [10.29, 4.206, 24.779], [6.289, 7.703, 26.357], [4.014, 5.693, 19.398], [1.047, 4.202, 26.36], [9.11, 4.439, 21.075], [1.044, 7.7, 26.363], [9.093, 7.683, 21.247], [2.193, 5.948, 26.783], [9.167, 0.57, 21.127], [2.194, 2.455, 26.776], [1.13, 5.755, 22.488], [1.469, 0.579, 21.172], [5.191, 9.338, 19.891], [3.63, 5.953, 25.251], [8.879, 9.454, 25.26], [4.996, 2.454, 26.72], [10.247, 4.17, 22.662], [7.438, 2.453, 26.78], [10.306, 7.677, 18.562], [7.906, 6.246, 19.126], [8.881, 2.453, 25.259], [10.509, 7.635, 22.668], [3.628, 2.455, 25.246], [3.994, 0.33, 20.942], [10.639, 5.344, 17.137], [10.292, 7.7, 24.778], [1.076, 9.438, 23.102], [2.707, 6.118, 21.281], [8.025, 9.467, 21.457], [5.038, 7.702, 24.768], [3.433, 4.182, 21.473], [4.043, 9.988, 18.189], [7.439, 10.593, 16.849], [6.773, 2.583, 15.581], [4.677, 8.608, 15.822], [1.145, 4.252, 15.45], [4.391, 4.301, 18.429], [4.181, 2.846, 19.354], [5.115, 2.239, 13.681], [4.797, 0.873, 15.827], [3.956, 9.988, 16.422], [6.32, 4.624, 20.862], [2.957, 9.091, 12.393], [9.594, 7.082, 10.082], [2.356, 10.062, 15.88], [8.126, 7.577, 16.747], [7.805, 2.499, 20.776], [9.314, 2.705, 18.336], [6.484, 9.512, 22.929], [1.484, 2.57, 19.338], [1.479, 7.819, 21.154], [1.02, 10.504, 11.974], [10.692, 0.296, 18.248], [9.568, 8.693, 14.549], [5.903, 8.098, 18.274], [9.143, 9.45, 23.147], [10.846, 1.981, 18.158], [7.628, 7.763, 18.335], [6.522, 7.94, 20.9], [8.389, 4.607, 16.718], [0.914, 6.455, 18.201], [0.063, -0.459, 15.906], [2.266, 7.169, 17.476], [1.381, 5.553, 19.626], [7.407, 0.995, 15.424], [8.265, 9.146, 19.114]]}, "run_times": ["melt and quench of 2 cells with the learned potential PET-MAD, 64 runs (180 atoms): 3,535 to 6,091 s each on 4 vCPUs (AMD EPYC).", "r²SCAN relaxation, 128 runs (180 atoms): 208 to 1,401 s each on 16 vCPUs (AMD EPYC, Intel Xeon).", "HSE06 single point (180 atoms): 2,008 s on 16 vCPUs (AMD EPYC)."]}